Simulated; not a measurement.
{"formula": "Ag2CuS2", "space_group": "Immm", "property": "relaxed structure and formation energy", "method": {"name": "r²SCAN", "program": "dft", "known_error": "On compounds other than oxides and halides in our tests, it missed measured formation enthalpies by 0.06 eV per atom and volumes by 1.6% on average. Its competing phases and elements may have used any of our builds. Put on one zero, their energies agreed within 0.13 meV per atom in nine of ten, but about one magnetic run in fifty ended in another state."}, "notes": ["A learned potential took the relaxation's first steps, and DFT finished it. No distortion of lower symmetry was looked for, except any that an order of spins or orbitals brings, so the crystal may be unstable against one.", "The hull is built from a list of measured and predicted phases of these elements, in the same method. Most of those were relaxed by a learned potential and then loosely by DFT, which in a few left the potential's cell as it was.", "In our tests the cohesive energies of 22 transition metals missed by 0.4 eV per atom on average, and a compound carries its elements' errors in proportion.", "The states at the Fermi level are averaged over about 0.1 eV.", "The formation energy is relative to fcc Ag, fcc Cu and orthorhombic S₈.", "Our list of phases has no other structure of this formula, so none was compared."], "caution": "Some of these results are doubtful; see the notes after them.", "values": {"formation_energy_eV_per_atom": -0.111, "energy_above_hull_meV_per_atom": 81, "cohesive_energy_eV_per_atom": 3.22, "band_gap_eV": 0.0, "states_at_fermi_level_per_eV_per_atom": 0.35, "unenhanced_sommerfeld_coefficient_mJ_per_K2_per_mol_of_atoms": 0.83, "density_g_per_cm3": 5.73, "volume_Å3_per_atom": 19.9, "magnetic_order": "none", "list_of_orders": [{"order": "parallel spins", "energy_meV_per_magnetic_atom": -2.7}, {"order": "no moments", "energy_meV_per_magnetic_atom": 0}], "dimensions_of_bonding": 3, "is_polar": false, "nearest_neighbours_Å": {"Cu–S": 2.28, "Ag–S": 2.5}, "neighbours": {"Ag": "4 S (2 at 2.50 and 2 at 2.94 Å, the nearest two 126° apart) and 4 Ag at 3.07 Å", "Cu": "4 S at 2.28 Å [CuS₄ square, angles 84 to 96°]", "S": "2 Cu at 2.28 Å and 4 Ag (2 at 2.50 and 2 at 2.94 Å)"}, "shortest_distances_of_other_pairs_Å": {"Cu–Cu": 3.39, "Ag–Cu": 3.87}, "lowest_mixture_of_other_formulas": [{"formula": "Ag2S", "space_group": "Cmcm", "share_of_atoms": 0.6, "formation_energy_eV_per_atom": -0.125, "structure_is_from": "the Materials Project"}, {"formula": "CuS", "space_group": "R-3m", "share_of_atoms": 0.4, "formation_energy_eV_per_atom": -0.293, "structure_is_from": "our own calculations"}], "energy_above_that_mixture_meV_per_atom": 81}, "structure": {"cell": {"a": 3.389, "b": 4.446, "c": 13.207}, "sites": [["Ag", "4i", 0, 0, 0.2979], ["Cu", "2a", 0, 0, 0], ["S", "4j", 0.5, 0, 0.1155]], "relaxed_in": "r²SCAN", "before_relaxation": {"source": "a calculated one from the Alexandria database", "space_group": "Immm", "cell": {"a": 3.428, "b": 4.474, "c": 13.331}, "sites": [["Ag", "4i", 0, 0, 0.2991], ["Cu", "2a", 0, 0, 0], ["S", "4j", 0.5, 0, 0.1145]]}}, "notes_on_the_results": {"notes": ["In a separate calculation of its elastic constants at 0 K, a strain lowered the structure's energy, so it came out mechanically unstable. These values are for it undistorted.", "Through its 4 S, Ag shares edges with 4 Ag and 1 Cu, and corners with 4 Ag (Ag–S–Ag 70 to 126°) and 6 Cu. Through its 4 S, Cu shares edges with 2 Ag and 2 Cu, and corners with 12 Ag.", "The CuS in the mixture lies 8 meV per atom below a measured form, which is in space group P6_3/mmc (COD 9009723).", "This is the lowest state found from seven collinear starts. The list's distances and energies, per Cu, are from rougher runs with fewer k-points, on the structure relaxed from parallel spins. With the two compared states relaxed and with the full k-points, the lowest of them loses its moments."]}, "run_times": {"relaxation_and_ground_state": ["The learned potential PET-MAD, first guess at the structure, which DFT may not use (5 atoms): 12 s on 4 vCPUs (Intel Xeon).", "r²SCAN single point, 12 runs: from 7 s (5 atoms, 384 k-points, light settings) to 79 s (5 atoms, 972 k-points, spin-polarised) on 4 vCPUs, summing to 5.1 min.", "r²SCAN single point, 3 runs (10 atoms, spin-polarised, light settings): from 11 s (200 k-points) to 31 s (240 k-points) on 16 vCPUs (AMD EPYC), summing to 54 s.", "r²SCAN relaxation (5 atoms, 405 k-points, 6 steps): 15 s on 4 vCPUs (AMD EPYC).", "r²SCAN single point with band energies (5 atoms, 480 k-points, bands at 370 k-points): 19 s on 4 vCPUs (AMD EPYC).", "Together these used 38 vCPU-minutes."]}}